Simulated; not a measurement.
{"formula": "NaSmSe2", "space_group": "R-3m", "property": "orbital make-up of the electronic states", "method": {"name": "r²SCAN+rVV10, with Löwdin's projections of the states", "program": "our DFT code", "known_error": "In our tests on 61 crystals, our DFT code and VASP agreed within 0.05 eV on a centre and 1 point on a share nine times in ten, but another choice of orbitals often changes a share by 10 to 60% of itself, and typically moves a centre by 0.1 eV, or by 0.3 for an early metal's d and 0.7 for a metal's p."}, "notes": ["Our DFT code projects the states on free atoms' orbitals, made orthogonal by Löwdin's method, and our own script averages over energy, so counts and shares are approximate.", "A shell's centre is the mean energy of the middle 80% of its filled states, over all its element's atoms, and its marks are the means around their 10% and 90% points. Its count includes its share of the bonds, so a formally empty shell has one too.", "Energies are from the valence-band top, and states are counted down to −17 eV. A shell may have gaps between its marks, so its centre is a mean and needn't be a level. Weight in a distant band can pull a mark far out, and the centre too.", "The shares of the highest filled and the lowest empty state are means over any states that are degenerate with them. Those within 0.3 eV can differ, since a flatter band nearby can outweigh that state.", "The rest of the states lies in shells that aren't named, such as most elements' outer s, or in no orbital, as between the atoms. Most metals' empty p shells aren't projected on, so their neighbours' counts and shares take in part of that weight.", "The d shell of Sm is wide enough to take in part of the neighbours' states, so its weight in the filled states can be too high.", "These states are calculated without spin–orbit coupling, which would split Se 4p.", "The remaining notes are on the crystal's structure and ground state.", "Sm is calculated as trivalent, with its 4f electrons held in the core, so their moment and levels are left out. Its PAW file is pslibrary's, regenerated with an added f projector that was set by agreement with VASP.", "Sm's empty 4f level may really lie below the conduction band, and narrow the gap.", "The gap in r²SCAN+rVV10 is usually too narrow, unless a real 4f level lies inside it."], "structure": {"cell": {"a": 4.191, "c": 20.617}, "sites": [["Na", "3a", 0, 0, 0], ["Sm", "3b", 0, 0, 0.5], ["Se", "6c", 0, 0, 0.2458]], "relaxed_in": "r²SCAN+rVV10", "starting_structure": "a calculated one from the Materials Project"}, "values": {"filled_shells": {"Sm 5d": {"electrons_per_atom": 1.8, "centre_eV": null, "lower_mark_eV": null, "upper_mark_eV": -1.1}, "Se 4p": {"electrons_per_atom": 4.9, "centre_eV": -1.55, "lower_mark_eV": -2.7, "upper_mark_eV": -0.5}}, "shares_within_0.3_eV_of_the_valence_band_top_percent": {"Se 4p": 96, "Sm 5d": 2, "the rest": 2}, "shares_within_0.3_eV_of_the_conduction_band_bottom_percent": {"Sm 5d": 81, "Se 4p": 10, "the rest": 9}, "shares_of_the_highest_filled_state_percent": {"Se 4p": 99, "the rest": 1}, "shares_of_the_lowest_empty_state_percent": {"Sm 5d": 83, "Se 4p": 8, "the rest": 9}}, "ground_state": {"method": "r²SCAN+rVV10", "program": "our DFT code", "energy_above_hull_meV_per_atom": 0, "magnetic_order_without_4f_moments": "none"}, "notes_on_the_results": {"notes": ["Part of Sm 5d lies far down, among the s bands, which pull its lower mark down to −10.0 eV, and can pull its centre too, which comes out at −2.55 eV, so neither is given as a value.", "The remaining notes are on the crystal's structure and ground state.", "An estimate puts this formula's other structure higher. It rests on a stored DFT result in VASP's r²SCAN+rVV10, shifted by a fit to the scale of our DFT code's r²SCAN+rVV10. Only the shift depends on a structure that a learned potential relaxed."]}, "run_times": {"this_property": ["Our DFT code, r²SCAN+rVV10 single point with density of states (4 atoms, 7×7×7 k-mesh, 16×16×16 k-mesh for the density of states): 11 s on 16 vCPUs (AMD EPYC)."]}}